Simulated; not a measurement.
{"property": "the formation energy and dipole of a step, from a vicinal face", "crystal": "fcc Co", "terrace": "(111)", "step": "the B step (close-packed, with a triangular microfacet)", "vicinal_face": "(775)", "PBEsol_sizes_ang": {"terraces' width": 13.43, "step's period": 2.45, "step's height": 2.0}, "series": ["The B step (close-packed, with a triangular microfacet) on fcc Co(111), by the terraces' width", "The B step (close-packed, with a triangular microfacet) between (111) terraces, on the (775) faces of fcc crystals, by the crystal"], "method": "Plane-wave PAW DFT in VASP 6.6.1, in r²SCAN+rVV10, PBEsol, RPBE and LDA, with the dataset Co (made for PBE), a cutoff of 400 eV and 0.3 eV of first-order Methfessel–Paxton smearing, from which the energies are extrapolated to none. In rVV10, b is 11.95. PBEsol relaxed the atoms, keeping their symmetry, until no force passed 0.008 eV/Å, with rough real-space projectors and 24 k-points in the whole zone. Each method's energy is a single point on that structure, stretched to the method's own bulk lattice, on 120 k-points in PBEsol and as dense a mesh in the others. Each slab's energy includes a small correction for the truncation of its Ewald sum. The runs began ferromagnetic, with collinear spins. There is no spin–orbit, zero-point or thermal term. No reconstruction was tried, though some real faces and edges have one.", "definitions": "A vicinal face is a regular staircase of terraces and steps, each one layer high. The step's energy is the face's energy less that of its terraces, for each period or length of step, so it includes the steps' interaction at this spacing. The terraces' part is read from a straight line through the energies of relaxed flat slabs of 4 to 13 layers, whose single points have 2025 k-points, at as many Co atoms for the area projected on the terrace. That fit, and the mean that gives the terrace's work function, weight the thicker slabs more. The dipole is the fall in the work function from the flat terrace's, times the face's area for each period of step and the vacuum's permittivity, and is positive with its positive end outward. Each slab was cut from the bulk crystal with a centre of inversion, so that its two faces are alike, and no atom is held. Lengths are in Å, and atoms are listed from the outermost in. Neighbours are those within 2.94 Å as cut. An atom's move and the mean change in its distances to them are from the slab as cut. Its d centre is the mean energy of its filled d states, relative to the Fermi level. Its moment is that within its PAW sphere.", "known_errors": "This method missed our check against 13 measured step energies, some of which are free energies at high temperature. r²SCAN+rVV10's median error was 17% (PBEsol 11%, LDA 14%, RPBE 41%), within our mark of 20%, but only 61% of clearly different pairs came in the right order, where we asked for 80%. Its eight values on Cu, Ag, Pt and Pb were all within 20%, and two on TiN(100) within 31%. On Nb(110) it was five times the measured value, whose surface probably held oxygen. Its dipoles were 28% under the measured one on Cu(111), and 76% under on Pt(111). In PBEsol tests, steps' energies on Cu(111), Cu(100), Ru(0001), Mo(110) and Ir(111) stayed within ±1.5% in slabs 16 to 24 Å thick. Al's were up to 17% higher at 18 Å than at 24 Å with a denser k-mesh and wider smearing, and their dipoles were up to 3.5 times as large, or of the other sign. From 24 to 36 Å, four of Al's then stayed within ±3%, though their dipoles still moved by 10 to 28%. One on Ir(110) varied by ±9% from 18 to 30 Å, one on Pb(100) by ±10% from 18 to 24 Å, and one on Pb(111) by ±13% from 18 to 36 Å. On wide terraces of Cu and Ag, a k-mesh 1.7 times as dense each way moved them by 1 to 3%. Relaxing in each method moved those on Cu, Ru, Mo and TiN(100) by at most 0.5%. None of 13 steps found a lower structure when shaken in a cell twice as long. For cobalt, r²SCAN+rVV10 may be unreliable. Unlike PBEsol, RPBE and the LDA, it puts the fcc crystal below the hcp one in our runs, and its energies of steps on fcc Co(100) are 53 to 71% above PBEsol's.", "step_energy_meV_per_period": {"r²SCAN+rVV10": 441, "PBEsol": 468, "RPBE": 376, "LDA": 497}, "step_energy_meV_per_ang": {"r²SCAN+rVV10": 178.1, "PBEsol": 191.1, "RPBE": 149.9, "LDA": 205.2}, "agreement": "The methods agree on its sign, and their range is 27% of their mean.", "changes_in_PBEsol's_energy_per_period_in_numerical_checks": {"a slab about 13 Å thick in place of 18": "-2 meV (0%)", "a k-mesh about 1.25 times as coarse each way": "+4 meV (1%)", "the two flat slabs of the nearest thicknesses in place of the line through all": "-6 meV (1%)"}, "vicinal_face's_surface_energy_J_per_m2": {"r²SCAN+rVV10": 2.876, "PBEsol": 2.654, "RPBE": 1.988, "LDA": 2.898}, "vicinal_face's_work_function_eV": {"r²SCAN+rVV10": 4.95, "PBEsol": 4.93, "RPBE": 4.59, "LDA": 5.2}, "step_dipole_debye_per_period": {"r²SCAN+rVV10": 0.215, "PBEsol": 0.209, "RPBE": 0.204, "LDA": 0.205}, "change_in_PBEsol's_dipole_on_the_thinner_slab": "-0.002 debye (1%)", "in_PBEsol": {"missing_neighbours_per_period_beyond_the_terraces'": 2.0, "estimate_from_the_terrace's_energy_and_square_roots_of_neighbour_counts_meV_per_period": 595, "fall_in_the_step's_energy_by_relaxation_meV_per_period": 36, "slab": {"face": "(775)", "atoms": {"Co": 57}, "thickness_in_the_terrace's_layers": 9.0, "cell_ang": [[2.448, 0.0, 0.0], [1.224, 13.576, 0.0], [0.0, 0.0, 29.5]], "upper_face's_atoms_that_lack_neighbours": ["Co at 2.45 4.36 23.38; 7 neighbours; moved by +0.00 -0.05 -0.11; bonds -2.1%; d centre -2.00 eV; 1.80 μB", "Co at 1.22 2.31 23.12; 9 neighbours; moved by +0.00 -0.01 -0.06; bonds -1.2%; d centre -2.08 eV; 1.70 μB", "Co at 2.45 0.23 22.82; 9 neighbours; moved by +0.00 +0.01 -0.05; bonds -0.9%; d centre -2.07 eV; 1.70 μB", "Co at 2.45 11.71 22.51; 9 neighbours; moved by +0.00 +0.01 -0.04; bonds -0.8%; d centre -2.06 eV; 1.70 μB", "Co at 1.22 9.62 22.21; 9 neighbours; moved by +0.00 +0.02 -0.03; bonds -0.8%; d centre -2.07 eV; 1.71 μB", "Co at 2.45 7.53 21.92; 9 neighbours; moved by +0.00 +0.02 -0.01; bonds -0.7%; d centre -2.09 eV; 1.73 μB", "Co at 1.22 5.45 21.66; 11 neighbours; moved by +0.00 +0.04 +0.04; bonds -0.3%; d centre -2.21 eV; 1.61 μB"]}}, "terrace's_surface_energy_J_per_m2": {"r²SCAN+rVV10": 2.698, "PBEsol": 2.455, "RPBE": 1.836, "LDA": 2.682}, "terrace's_work_function_eV": {"r²SCAN+rVV10": 5.19, "PBEsol": 5.17, "RPBE": 4.81, "LDA": 5.44}, "bulk_lattices_ang": {"r²SCAN+rVV10": {"a": 3.503}, "PBEsol": {"a": 3.462}, "RPBE": {"a": 3.552}, "LDA": {"a": 3.426}}, "bulk_moments_muB": {"r²SCAN+rVV10": 1.88, "PBEsol": 1.62, "RPBE": 1.7, "LDA": 1.53}, "run_times": ["r²SCAN+rVV10 fit of a bulk lattice, in VASP (1 atoms): 258 s on 16 vCPUs (AMD EPYC).", "PBEsol fit of a bulk lattice, in VASP (1 atoms): 46 s on 16 vCPUs (Intel Xeon).", "RPBE fit of a bulk lattice, in VASP (1 atoms): 104 s on 16 vCPUs (AMD EPYC).", "LDA fit of a bulk lattice, in VASP (1 atoms): 99 s on 16 vCPUs (AMD EPYC).", "PBEsol relaxation of a slab, in VASP, 2 runs (41 to 57 atoms): 1,508 to 2,868 s each on 32 vCPUs (AMD EPYC, Intel Xeon).", "r²SCAN+rVV10 single point of a slab, in VASP (57 atoms): 23,106 s on 32 vCPUs (AMD EPYC).", "PBEsol relaxation of a slab, in VASP, 10 runs (4 to 13 atoms): 166 to 1,225 s each on 16 vCPUs (AMD EPYC, Intel Xeon).", "r²SCAN+rVV10 single point of a slab, in VASP, 12 runs (4 to 13 atoms): 410 to 7,332 s each on 16 vCPUs (AMD EPYC, Intel Xeon).", "PBEsol single point of a slab, in VASP, 3 runs (41 to 57 atoms): 3,702 to 10,150 s each on 32 vCPUs (AMD EPYC).", "PBEsol single point of a slab, in VASP, 12 runs (4 to 13 atoms): 155 to 1,333 s each on 16 vCPUs (AMD EPYC, Intel Xeon).", "RPBE single point of a slab, in VASP (57 atoms): 7,169 s on 32 vCPUs (Intel Xeon).", "RPBE single point of a slab, in VASP, 11 runs (4 to 13 atoms): 95 to 1,761 s each on 16 vCPUs (AMD EPYC, Intel Xeon).", "LDA single point of a slab, in VASP (57 atoms): 5,505 s on 32 vCPUs (Intel Xeon).", "LDA single point of a slab, in VASP, 13 runs (4 to 13 atoms): 125 to 2,178 s each on 16 vCPUs (AMD EPYC, Intel Xeon)."]}